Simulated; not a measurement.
{"formula": "Mg5Te4S", "space_group": "P3m1", "property": "spontaneous polarisation and its reversal", "method": {"name": "r²SCAN+rVV10, by the Berry phase along a path from a relaxed non-polar structure, at 0 K", "program": "The DFT code, with our own scripts for that structure, the path, the branch and the barrier", "known_error": "In our tests on 22 ferroelectric phases, the polarisation at 0 K was typically 28% from the one measured at finite temperature and usually too high, by half or more in all five with barriers under 5 meV per atom. At worst it was 6.6 times the measured one in SrBi₂Ta₂O₉ and 3.5 times in Sn₂P₂S₆, or 1.9 and 2.3 times other published values, which we took up only after seeing those misses. No measurement tests the barrier or the field."}, "notes": ["The polarisation is the change from the reference, a non-polar structure halfway to the reversed crystal, on the one branch that the Berry phase follows over 6 points of a path from there to the crystal, which are interpolated and not relaxed. It is the charge that this route carries, and one that moves other atoms, or turns whole molecules, can give another size or the opposite sign.", "The reference was relaxed with its symmetry held, and is given with its own axes, origin and order of sites.", "The shifts of the crystal's sites run from the reference to the crystal, and are measured from the mean of the S atoms.", "The ideal field comes from the path's steepest slope of the energy against the polarisation, with the whole crystal turning over at once. Real crystals switch at far lower fields, by moving the walls between domains, if they don't break down first.", "Of three far references that were found, DFT was given only the one that a learned potential, PET-OMat, chose after relaxing each itself. No value here is the potential's.", "References were sought only in the crystal's primitive cell. An antipolar order that needs a larger cell wasn't tried, and could lie far lower, even below the crystal.", "Beside a near reference, a far one is taken for the top of the polar well only where a firm path with a low barrier leads to it.", "The values leave out spin–orbit coupling.", "The remaining notes are on the crystal's structure and ground state.", "The gap in r²SCAN+rVV10 is typically 20 to 30% too narrow, by our tests.", "With spin–orbit coupling a gap in r²SCAN+rVV10 is usually too narrow, so it needn't be nearer the real one than the gap without."], "caution": "Some of these results are doubtful; see the notes after them.", "values": {"spontaneous_polarisation_μC_per_cm2": 45.1, "switching_barrier_upper_bound_meV_per_atom": 110, "polar_well_depth_upper_bound_meV_per_atom": 69.6, "ideal_switching_field_upper_bound_MV_per_cm": 47.5, "its_components_along_the_axes_μC_per_cm2": {"c": -45.1}, "quanta_between_branches_μC_per_cm2": {"c": 93.3}, "shifts_along_the_polarisation_Å": {"Mg1": 0.6, "Mg2": 0.44, "Mg3": 1.54, "Mg4": 0.93, "Mg5": 0.32, "Mg6": 0.94, "Mg7": 0.05, "Mg8": 0.28, "Mg9": 1.58, "Mg10": 1.82, "Te1": -0.06, "Te2": -0.25, "Te3": 0.0, "Te4": -0.12, "Te5": 0.13, "Te6": -0.2, "Te7": -0.06, "Te8": 0.08, "S1": 0.29, "S2": -0.29}, "reference_band_gap_eV": 1.63, "reference_energy_above_the_crystal_meV_per_atom": 69.6, "reference_structure": {"space_group": "P-6m2", "cell": {"a": 4.659, "c": 32.353}, "sites": [["Mg", "1a", 0, 0, 0], ["Mg", "1d", "1/3", "2/3", 0.5], ["Mg", "2g", 0, 0, 0.1924], ["Mg", "2g", 0, 0, 0.4091], ["Mg", "2h", "1/3", "2/3", 0.1225], ["Mg", "2h", "1/3", "2/3", 0.3384], ["Te", "1b", 0, 0, 0.5], ["Te", "1c", "1/3", "2/3", 0], ["Te", "2g", 0, 0, 0.1029], ["Te", "2g", 0, 0, 0.3189], ["Te", "2h", "1/3", "2/3", 0.2131], ["S", "2h", "1/3", "2/3", 0.4149]]}}, "structure": {"cell": {"a": 4.452, "c": 36.175}, "sites": [["Mg", "1a", 0, 0, 0], ["Mg", "1a", 0, 0, 0.1863], ["Mg", "1a", 0, 0, 0.3727], ["Mg", "1a", 0, 0, 0.5818], ["Mg", "1a", 0, 0, 0.791], ["Mg", "1b", "1/3", "2/3", 0.0814], ["Mg", "1b", "1/3", "2/3", 0.2677], ["Mg", "1b", "1/3", "2/3", 0.4772], ["Mg", "1b", "1/3", "2/3", 0.6864], ["Mg", "1b", "1/3", "2/3", 0.8956], ["Te", "1a", 0, 0, 0.1091], ["Te", "1a", 0, 0, 0.2955], ["Te", "1a", 0, 0, 0.5046], ["Te", "1a", 0, 0, 0.7137], ["Te", "1a", 0, 0, 0.9228], ["Te", "1b", "1/3", "2/3", 0.4], ["Te", "1b", "1/3", "2/3", 0.6092], ["Te", "1b", "1/3", "2/3", 0.8183], ["S", "1b", "1/3", "2/3", 0.0144], ["S", "1b", "1/3", "2/3", 0.2007]], "relaxed_in": "r²SCAN+rVV10", "starting_structure": "a calculated one from the Alexandria database"}, "ground_state": {"method": "r²SCAN+rVV10", "program": "dft", "energy_above_hull_meV_per_atom": 50, "magnetic_order": "none"}, "notes_on_the_results": {"notes": ["The path has a hump, 50% of the way from the crystal to the reference. It may be far smaller or absent on a better path, and another route could be easier. Without the hump, the barrier would be the reference's own height.", "The path has a gap at every point that was calculated.", "The search went on to far references, which take a large shear, or a shift of over 1.2 Å for some atom or 0.56 Å as a root mean square. Their paths' values are printed only for comparison, since a real crystal may well not switch by so long a route.", "A far one, in space group P4/mmm, lies 40.9 meV per atom above the crystal. Its unrelaxed path's barrier is 141 meV per atom, and it carries 45.1 μC/cm²."]}, "run_times": {"this_property": ["r²SCAN+rVV10 relaxation, 5 runs (20 atoms): from 11 s (25 k-points, 2 steps) to 32 s (25 k-points, 11 steps) on 16 vCPUs (Intel Xeon), summing to 1.8 min.", "r²SCAN+rVV10 single point with band energies, 3 runs (20 atoms): from 12 s (32 k-points, bands at 21 k-points) to 37 s (25 k-points, bands at 30 k-points) on 16 vCPUs (Intel Xeon), summing to 63 s.", "r²SCAN+rVV10 single point with band energies (20 atoms, 25 k-points, bands at 3 k-points): 27 s on 4 vCPUs (Intel Xeon).", "r²SCAN+rVV10 single point with Berry-phase polarisation, 2 runs (20 atoms, 72 k-points): 42 to 65 s each on 4 vCPUs (Intel Xeon).", "r²SCAN+rVV10 single point with Berry-phase polarisation, 15 runs (20 atoms, 72 k-points): 10 to 28 s each on 16 vCPUs, summing to 4.8 min.", "The learned potential PET-OMat, screening of polarisation-switching paths (20 atoms, 3 paths): 25 s on 4 vCPUs (AMD EPYC).", "r²SCAN+rVV10 single point (20 atoms, 98 k-points): 11 s on 16 vCPUs (Intel Xeon).", "Together these used 2.3 vCPU-hours."]}}